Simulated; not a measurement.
{"formula": "FeAlO(PO4)", "space_group": "P2_1/c", "property": "dielectric response", "method": {"name": "r²SCAN+U (U = 2.5 eV on Fe) finite displacements for the vibrations and the Born charges, by forces and Berry phases, and HSE06 perturbation theory for the electronic permittivity, at 0 K, in its magnetic order", "program": "dft", "known_error": "In our tests of this method on magnetic insulators in which HSE06 gave a value, most of them with a U, the electronic permittivity was typically 5% from the measured one (12 crystals, whose mean errors reached 10%), and the static one typically 7% (15, many measured at room temperature, whose mean errors reached 21%)."}, "notes": ["Perturbation theory here doesn't take r²SCAN with spin, so the electronic permittivity is HSE06's, on the same structure.", "The indices and the reflectance, at normal incidence, hold well below the gap and above the vibrations, and the polarisability is by Clausius and Mossotti's relation. A single permittivity is a mean over directions, and the single index and the reflectance follow from the mean electronic permittivity. The principal indices are listed lowest first, and the birefringence is their spread.", "Tensors have x along a and y in the plane of a and b, and a Born tensor is that of the atom at its site's listed position, with a row for each direction of the field. An element's sites are numbered in the structure's order.", "The listed frequencies are harmonic, at Γ and transverse, with each degenerate set given once. Stability away from Γ wasn't calculated.", "The remaining notes are on the crystal's structure and ground state.", "In our tests on oxides, the gap in r²SCAN with a U missed measured ones by 0.5 eV on average, and was about as often too wide as too narrow.", "r²SCAN+U can choose the wrong magnetic order, or give one to a crystal that really has none."], "caution": "The crystal's structure or ground state is in some doubt; see the notes after the results.", "values": {"static_permittivity": 5.67, "electronic_permittivity": 2.57, "ionic_permittivity": 3.1, "refractive_index": 1.6, "principal_refractive_indices": [1.585, 1.611, 1.616], "birefringence": 0.03, "reflectance_below_the_gap": 0.054, "electronic_polarisability_Å3_per_formula_unit": 8.41, "static_permittivity_tensor": [[5.97, 0, -0.09], [0, 5.92, 0], [-0.09, 0, 5.13]], "electronic_permittivity_tensor": [[2.55, 0, 0.04], [0, 2.61, 0], [0.04, 0, 2.55]], "born_charges_e": [{"site": "Fe", "mean": 2.26, "tensor": [[1.94, 0.02, 0.22], [0.06, 2.44, 0.01], [0.23, 0.12, 2.39]]}, {"site": "Al", "mean": 2.8, "tensor": [[3.17, -0.14, 0.14], [-0.2, 2.74, 0.05], [0.1, 0.27, 2.5]]}, {"site": "P", "mean": 3.6, "tensor": [[3.82, 0.09, 0.1], [-0.23, 3.58, 0.11], [0.13, 0.46, 3.39]]}, {"site": "O1", "mean": -1.72, "tensor": [[-1.74, 0.49, 0.49], [0.55, -1.77, -0.2], [0.51, -0.23, -1.67]]}, {"site": "O2", "mean": -1.74, "tensor": [[-1.2, -0.16, -0.61], [-0.1, -1.69, -0.17], [-0.63, -0.22, -2.32]]}, {"site": "O3", "mean": -1.8, "tensor": [[-1.86, -0.31, -0.2], [-0.29, -1.58, 0.34], [-0.06, 0.29, -1.97]]}, {"site": "O4", "mean": -1.67, "tensor": [[-1.3, -0.35, -0.14], [-0.42, -2.41, -0.44], [-0.14, -0.41, -1.29]]}, {"site": "O5", "mean": -1.72, "tensor": [[-2.83, -0.59, -0.01], [-0.5, -1.31, 0.07], [-0.13, 0.01, -1.03]]}], "infrared_active_frequencies_cm-1": [95, 115, 130, 146, 146, 171, 176, 181, 193, 206, 254, 259, 265, 275, 294, 297, 322, 330, 370, 384, 429, 440, 471, 477, 482, 487, 498, 550, 570, 616, 626, 653, 660, 683, 722, 849, 876, 989, 997, 1034, 1035, 1069, 1099, 1120, 1178], "permittivity_that_each_adds": [0.12, 0.0, 0.0, 0.03, 0.04, 0.28, 0.14, 0.06, 0.03, 0.2, 0.03, 0.09, 0.28, 0.14, 0.05, 0.1, 0.05, 0.05, 0.04, 0.05, 0.01, 0.0, 0.1, 0.04, 0.04, 0.17, 0.0, 0.07, 0.05, 0.09, 0.09, 0.0, 0.04, 0.01, 0.07, 0.09, 0.05, 0.01, 0.1, 0.02, 0.05, 0.03, 0.12, 0.05, 0.01], "other_optical_frequencies_cm-1": [75, 108, 117, 121, 129, 131, 136, 155, 161, 182, 183, 207, 214, 229, 231, 240, 272, 287, 305, 312, 340, 380, 382, 422, 427, 448, 491, 492, 503, 521, 542, 560, 578, 607, 651, 671, 745, 746, 849, 889, 1018, 1027, 1033, 1056, 1076, 1079, 1106, 1137], "highest_polar_longitudinal_frequency_cm-1": 1221}, "structure": {"cell": {"a": 7.137, "b": 10.545, "c": 5.499, "beta": 98.01}, "sites": [["Fe", "4e", 0.0179, 0.1445, 0.1064], ["Al", "4e", 0.3578, 0.174, 0.5533], ["P", "4e", 0.2218, 0.5975, 0.9317], ["O", "4e", 0.0878, 0.6801, 0.0596], ["O", "4e", 0.1205, 0.5492, 0.683], ["O", "4e", 0.2689, 0.2221, 0.2554], ["O", "4e", 0.2837, 0.0173, 0.5961], ["O", "4e", 0.3954, 0.6757, 0.8899]], "relaxed_in": "r²SCAN+U (U = 2.5 eV on Fe)", "starting_structure": "a calculated one from the Materials Project"}, "ground_state": {"method": "r²SCAN+U", "program": "dft", "energy_above_hull_meV_per_atom": 0, "magnetic_order": "antiferromagnetic", "kind_of_order_is_decided_in_this_method": false}, "notes_on_the_results": {"notes": ["Of the 3.10 that the ions add to the mean permittivity, 0.28 comes from the vibration at 171 cm⁻¹ (kinetic energy 53% Fe, 29% O and 15% Al) and 0.28 from that at 265 cm⁻¹ (48% Fe, 37% O and 13% Al). The lowest vibration that adds 0.1 or more is at 95 cm⁻¹ (53% O, 27% Fe and 18% Al), and adds 0.12. The polar vibrations' mean frequency, weighted by what each adds and taken over inverse squares, is 244 cm⁻¹.", "The lowest optical vibration's kinetic energy is 41% O, 34% Fe, 15% Al and 10% P, and the highest one's 66% O and 33% P.", "The structure's symmetry forbids piezoelectricity.", "For comparison, the crystal was relaxed again and calculated wholly in PBEsol, with a U of 3.5 eV on Fe. Its volume there is 0.2% larger. That gives a mean electronic permittivity of 2.82 and a static one of 6.11, with the lowest vibration at 74 cm⁻¹. That relaxation, and any run in PBEsol with phonons or Berry phases, count in this record's times, but not in its values.", "The remaining notes are on the crystal's structure and ground state.", "The magnetic order is undecided, since the lowest states are too close to rank with confidence.", "The gap depends on the order: in r²SCAN+U and on the same k-points, another state, with a net moment of 4.0 μB per formula unit, has a gap that is 0.15 eV narrower."]}, "run_times": {"this_property": ["r²SCAN+U finite-difference Γ-point phonons with their ground state (32 atoms, 36 k-points, spin-polarised): 1.8 h on 16 vCPUs (AMD EPYC).", "r²SCAN+U single point with Berry-phase polarisation, 49 runs (32 atoms, 60 k-points, spin-polarised): 2.3 to 5.5 min each on 16 vCPUs, summing to 2.8 h.", "HSE06 single point (32 atoms, 6 k-points, spin-polarised): 3.7 min on 16 vCPUs (AMD EPYC).", "HSE06 DFPT permittivity and Born charges with their ground state (32 atoms, 6 k-points, spin-polarised): 16 min on 32 vCPUs (AMD EPYC).", "PBEsol+U single point, 3 runs (32 atoms, spin-polarised): from 14 s (36 k-points) to 31 s (108 k-points) on 16 vCPUs (AMD EPYC), summing to 63 s.", "PBEsol+U search for the lowest filling of the orbitals (32 atoms, 6 k-points, spin-polarised, light settings): 2.1 min on 4 vCPUs (AMD EPYC).", "PBEsol+U relaxation (32 atoms, 36 k-points, spin-polarised, 6 steps): 27 s on 16 vCPUs (AMD EPYC).", "PBEsol+U single point with band energies, 2 runs (32 atoms, 108 k-points, spin-polarised): 32 s (bands at 23 k-points) and 43 s (bands at 87 k-points) on 16 vCPUs (AMD EPYC).", "PBEsol+U DFPT Γ-point phonons, permittivity and Born charges with their ground state (32 atoms, 24 k-points, spin-polarised): 52 min on 16 vCPUs (AMD EPYC).", "Together these used 98 vCPU-hours."]}}